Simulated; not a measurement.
{"formula": "Na3Ca2UO6", "space_group": "C2/m", "property": "magnetic ordering temperature, exchange couplings and magnons", "method": {"name": "r²SCAN+U (U = 1 eV on uranium) fit to collinear orders' energies, with a classical Monte Carlo", "program": "The DFT code and UppASD 6.0.2", "known_error": "Our tests had too few crystals with such spins to give its error."}, "notes": ["These values belong to the calculated collinear order, which may well not be the real one, and another order would have others.", "The couplings are from the energies of collinear orders, with the relaxed crystal held. 10 runs were made, in cells of up to 24 atoms. The k-meshes have 30 to 32 points.", "The Curie–Weiss temperature is much rougher than an ordering temperature, and can have the wrong sign where couplings compete.", "With the same couplings, quantum spins S would have mean-field and Curie–Weiss temperatures (S + 1)/S times as large as these classical ones.", "With a U the couplings and magnons may still be too strong. Classical spins order too low, which can hide that in the temperature.", "The remaining notes are on the crystal's structure and ground state.", "The ground state's moments on uranium are the spins alone, without the orbital moments that spin–orbit coupling brings. The real moments on uranium, and their order, may be quite different, or they may vanish.", "In our tests on UO₂, CeO₂ and CeF₃, the gap in r²SCAN+U was about 1 to 3 eV too narrow (against the measured gaps in Chen and Kaltsoyannis, J. Phys. Chem. C 126, 11426, 2022; Lukens et al., Chemical Science, 2023; and Itoh et al., Journal of Luminescence, 2009).", "With spin–orbit coupling a gap in r²SCAN+U is usually too narrow, so it needn't be nearer the real one than the gap without.", "r²SCAN+U can choose the wrong magnetic order, or give one to a crystal that really has none."], "caution": "The crystal's structure or ground state is in some doubt; see the notes after the results.", "structure": {"cell": {"a": 5.91, "b": 10.232, "c": 5.827, "beta": 109.95}, "sites": [["Na", "2a", 0, 0, 0], ["Na", "4g", 0, 0.3308, 0], ["Ca", "4h", 0, 0.1667, 0.5], ["U", "2d", 0, 0.5, 0.5], ["O", "4i", 0.2638, 0, 0.7122], ["O", "8j", 0.2271, 0.3454, 0.7179]], "relaxed_in": "r²SCAN+U (U = 1 eV on uranium)", "starting_structure": "a calculated one from the Alexandria database"}, "values": {"curie_temperature_K": null}, "ground_state": {"method": "r²SCAN+U", "program": "dft", "energy_above_hull_meV_per_atom": 0, "magnetic_order": "ferromagnetic", "kind_of_order_is_decided_in_this_method": false}, "notes_on_the_results": {"notes": ["Because of the f moments of U, none of the figures below is given as a value.", "They are fitted to E = −Σ J e·e over pairs of unit vectors, so a positive J favours parallel spins. There are 5 couplings, out to 7.6 Å, which take in those of longer bonds. They have as many terms as there are energies, so nothing tests the fit. The spins are U 1.0 μB, by the orders' net moments. Spin–orbit coupling is left out, and the functional describes the f moments of U badly, so what follows may be far from the truth.", "The chief couplings in meV, each with the first atom's number of such neighbours: U–U +0.03 (2 at 5.83 Å), +0.10 (2 at 5.91 Å), +0.09 (4 at 5.91 Å), −0.01 (2 at 6.74 Å), 0.00 (4 at 7.56 Å).", "All of one atom's couplings add up to: U +0.60 meV.", "In the model this order is stable against every small turn, so no spiral, canting or other order lies lower.", "In a classical Monte Carlo (UppASD) it orders at 1.5 K, against 2.3 K in mean field. The Curie–Weiss temperature is +2.3 K for these classical spins.", "Magnons, by UppASD's linear spin-wave theory without anisotropy: their band is 1.9 meV wide, and the stiffness D of ħω = Dq² is 4.0 meV Å², the geometric mean of three principal values that run from 0.68 to 10. That is an exchange stiffness A of 0.01 pJ/m.", "The remaining notes are on the crystal's structure and ground state.", "The magnetic order is undecided, since the lowest states are too close to rank with confidence."]}, "run_times": {"this_property": ["r²SCAN+U single point, 6 runs (24 atoms, spin-polarised): from 59 s (32 k-points) to 73 s (30 k-points) on 4 vCPUs (Intel Xeon), summing to 6.7 min.", "r²SCAN+U single point, 4 runs (24 atoms, 32 k-points, spin-polarised): 13 to 27 s each on 16 vCPUs, summing to 88 s.", "UppASD, classical Heisenberg Monte Carlo temperature scan with the model's ground state and spin waves (1 spin and 7 couplings per cell, supercells of some thousands of spins): 19 s on 16 vCPUs (AMD EPYC).", "Together these used 55 vCPU-minutes."]}}